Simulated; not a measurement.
{"material": "Cu(001) on Si₃N₄(10−10) (β-silicon nitride structure)", "family": "metal films on covalent crystals", "design": {"metal": "Cu(001)", "substrate": "Si3N4(10-10)"}, "interface": "Cu(001) on Si₃N₄(10−10) (β-silicon nitride structure)", "metal_structure": "fcc", "model": "A clean film on a clean face, at 0 K. It is strained to a common cell with at least six of its atoms to a layer, and never to a smaller one or a multiple of that, even where the two lattices match, so it usually meets the face at many different sites. The work of adhesion is the work to part them, or twice the metal's surface energy if that is less. The contact angle follows from it by the Young–Dupré equation.", "method": "r²SCAN+rVV10 with PAW at 450 eV, in the DFT code. The learned potential PET-MAD searched for the face's reconstruction and the film's placing, and DFT relaxed the lowest that it found, with the ceramic's lower half held and the film's outer layers rigid. There is no dipole correction. Each material's crystal and surface energy, and an insulator's band edges, were calculated once beforehand, and aren't among this design's timed runs.", "check_against_measurements": {"summary": "This method failed its check. The work of adhesion was compared with published wetting, mostly read at second hand. Nearly all is of liquid drops, whose works were divided by 0.78, the median ratio of the liquids' measured tensions to the calculated surface energies. On 27 pairs, changes were 0.65 J/m² off, where 0.45 was allowed and predicting none gives 0.61, and the values were 0.7 J/m² too high on average, perhaps because the measured faces were oxidised. Changes of metal on one crystal were 0.44 off, against 0.70, and changes of crystal 0.92, against 0.36. The angle was not scored, and the height and the barrier are unchecked. Only six of the listed crystals were compared, and no film of Sb, Bi or a compound.", "properties": {}}, "work_of_adhesion_J_per_m2": 1.95, "work_to_part_J_per_m2": 1.95, "work_to_part_before_sides_relax_J_per_m2": 2.87, "work_to_part_by_PET_MAD_J_per_m2": 1.57, "given_back_as_sides_relax_J_per_m2": {"film": 0.24, "ceramic": 0.67}, "contact_angle_degrees": 92, "metal_surface_energy_J_per_m2": 2.02, "ceramic_surface_energy_mean_of_both_faces_J_per_m2": 2.86, "first_layer_above_highest_ceramic_atom_angstrom": 1.73, "first_layer_to_nearest_ceramic_atom": {"Cu–Si": {"least_angstrom": 2.22, "mean_angstrom": 2.77, "film_atoms": 14, "film_atoms_near_the_least": 5, "near_means_within_angstrom": 0.35}, "Cu–N": {"least_angstrom": 1.99, "mean_angstrom": 2.53, "film_atoms": 14, "film_atoms_near_the_least": 5, "near_means_within_angstrom": 0.35}}, "in_the_top_angstrom_of_a_cell_of_the_bare_face": "3 N and 3 Si", "area_angstrom2": 88.2, "film_principal_strains": [0.0364, -0.0409], "angle_as_laid_between_film_shortest_in_plane_bond_and_face_shortest_repeat_degrees": 25.4, "k_mesh": [5, 2, 1], "electron_barrier_with_HSE06_edges_eV": 3.4, "ceramic_HSE06_gap_on_its_mesh_eV": 5.77, "barrier_range_over_the_middle_atoms_eV": 0.97, "barrier_definition": "The bulk's HSE06 conduction edge, lined up on the electrostatic potential at the slab's middle atoms, less the slab's r²SCAN+rVV10 Fermi level. The range is the span of those atoms' line-ups. That span is between single sites of a thin, relaxed slab, and isn't the mean's error. In 173 test designs the innermost atoms alone moved the mean by at most about 0.25 eV.", "bulk_HSE06_and_r2SCAN_edges_seconds_on_16_CPUs": 40, "structure_relaxed_by_PET_MAD": {"cell_angstrom": [[0.0, -5.808, 0.0], [15.19, -2.904, 0.0], [0.0, 0.0, 29.769]], "elements": ["Si", "Si", "Si", "Si", "N", "N", "N", "N", "N", "N", "N", "N", "N", "N", "N", "N", "Si", "Si", "Si", "Si", "Si", "Si", "Si", "Si", "N", "N", "N", "N", "N", "N", "N", "N", "Si", "Si", "Si", "Si", "Si", "Si", "Si", "Si", "N", "N", "N", "N", "N", "N", "N", "N", "N", "N", "N", "N", "Si", "Si", "Si", "Si", "Si", "Si", "Si", "Si", "N", "N", "N", "N", "N", "N", "N", "N", "N", "N", "N", "N", "Si", "Si", "Si", "Si", "Si", "Si", "Si", "Si", "N", "N", "N", "N", "N", "N", "N", "N", "Si", "Si", "Si", "Si", "Si", "Si", "Si", "Si", "N", "N", "N", "N", "N", "N", "N", "N", "N", "N", "N", "N", "Si", "Si", "Si", "Si", "Cu", "Cu", "Cu", "Cu", "Cu", "Cu", "Cu", "Cu", "Cu", "Cu", "Cu", "Cu", "Cu", "Cu", "Cu", "Cu", "Cu", "Cu", "Cu", "Cu", "Cu", "Cu", "Cu", "Cu", "Cu", "Cu", "Cu", "Cu", "Cu", "Cu", "Cu", "Cu", "Cu", "Cu", "Cu", "Cu", "Cu", "Cu", "Cu", "Cu", "Cu", "Cu", "Cu", "Cu", "Cu", "Cu", "Cu", "Cu", "Cu", "Cu", "Cu", "Cu", "Cu", "Cu", "Cu", "Cu"], "positions_angstrom": [[0.698, -5.082, 6.013], [0.698, -2.178, 6.013], [8.293, -5.082, 6.013], [8.293, -2.178, 6.013], [4.242, -3.631, 5.623], [4.242, -6.535, 5.623], [11.837, -3.631, 5.623], [11.837, -6.535, 5.623], [1.372, -3.63, 5.5], [1.372, -0.726, 5.5], [8.967, -3.63, 5.5], [8.967, -6.534, 5.5], [6.648, -5.082, 6.26], [6.648, -2.178, 6.26], [14.243, -5.082, 6.26], [14.243, -7.986, 6.26], [5.643, -3.63, 6.452], [5.643, -6.534, 6.452], [13.238, -3.63, 6.452], [13.238, -6.534, 6.452], [2.881, -3.63, 6.474], [2.881, -0.726, 6.474], [10.476, -3.63, 6.474], [10.476, -6.534, 6.474], [2.332, -5.082, 7.446], [2.332, -2.178, 7.446], [9.928, -5.082, 7.446], [9.928, -2.178, 7.446], [5.246, -3.63, 8.165], [5.246, -6.534, 8.165], [12.841, -3.63, 8.165], [12.841, -6.534, 8.165], [5.169, -5.082, 9.063], [5.169, -2.178, 9.063], [12.764, -5.082, 9.063], [12.764, -7.986, 9.063], [2.176, -5.082, 9.233], [2.176, -2.178, 9.233], [9.771, -5.082, 9.233], [9.771, -2.178, 9.233], [1.316, -3.63, 9.655], [1.316, -0.726, 9.655], [8.911, -3.63, 9.655], [8.911, -6.534, 9.655], [6.558, -5.082, 10.09], [6.558, -2.178, 10.09], [14.153, -5.082, 10.09], [14.153, -7.986, 10.09], [3.72, -5.082, 10.01], [3.72, -2.178, 10.01], [11.315, -5.082, 10.01], [11.315, -2.178, 10.01], [7.383, -3.63, 10.495], [7.383, -6.534, 10.495], [14.978, -3.63, 10.495], [14.978, -6.534, 10.495], [3.959, -5.091, 11.723], [3.96, -2.196, 11.727], [11.538, -5.076, 11.735], [11.539, -7.976, 11.735], [7.607, -3.636, 12.195], [7.602, -6.539, 12.197], [0.027, -0.719, 12.25], [-0.004, -3.623, 12.207], [4.784, -3.647, 12.179], [4.767, -6.545, 12.2], [12.376, -3.622, 12.192], [12.372, -6.523, 12.204], [2.412, -5.086, 12.504], [2.414, -2.201, 12.519], [9.998, -5.077, 12.516], [9.998, -2.172, 12.513], [1.543, -3.648, 12.942], [1.604, -0.736, 12.952], [9.148, -3.624, 12.956], [9.146, -6.53, 12.956], [6.2, -3.656, 13.19], [6.196, -6.552, 13.197], [13.77, -3.613, 13.22], [13.777, -6.516, 13.225], [6.156, -5.101, 14.134], [6.127, -2.206, 14.112], [13.752, -5.055, 14.175], [13.736, -7.972, 14.169], [1.243, -3.672, 14.648], [1.622, -0.737, 14.779], [8.848, -3.617, 14.659], [8.84, -6.526, 14.658], [1.119, -5.04, 15.705], [1.138, -2.275, 15.661], [8.724, -5.071, 15.614], [8.69, -2.166, 15.618], [5.927, -5.124, 15.859], [5.882, -2.241, 15.823], [13.511, -5.026, 15.909], [13.489, -7.93, 15.896], [4.991, -3.698, 16.184], [4.936, -6.576, 16.099], [12.594, -3.573, 16.279], [12.592, -6.474, 16.256], [2.606, -5.117, 16.674], [2.655, -2.285, 16.524], [10.206, -5.03, 16.561], [10.157, -2.122, 16.603], [7.404, -5.138, 16.683], [7.343, -2.23, 16.644], [15.019, -4.997, 16.667], [14.974, -7.936, 16.684], [3.538, -3.682, 17.087], [3.247, -0.775, 16.052], [11.029, -3.567, 16.976], [11.042, -6.48, 16.998], [3.729, -8.291, 19.078], [2.664, -5.962, 18.848], [1.605, -9.502, 18.985], [7.133, -9.069, 18.378], [5.795, -6.988, 18.825], [4.856, -10.454, 18.977], [10.294, -10.484, 18.919], [9.338, -8.031, 18.772], [7.86, -11.466, 18.579], [13.459, -11.495, 18.886], [12.406, -9.143, 18.923], [11.407, -12.674, 19.189], [15.539, -10.279, 18.566], [14.708, -13.722, 18.662], [3.2, -10.046, 20.744], [2.012, -7.676, 20.63], [0.993, -5.474, 20.625], [6.499, -11.103, 20.636], [5.515, -8.79, 20.648], [4.282, -6.504, 20.667], [9.606, -12.074, 20.66], [8.537, -9.792, 20.524], [7.577, -7.53, 20.504], [13.107, -13.263, 20.682], [11.932, -10.875, 20.737], [10.76, -8.65, 20.714], [15.133, -11.925, 20.649], [14.132, -9.681, 20.592], [3.756, -8.285, 22.488], [2.671, -6.004, 22.488], [1.586, -9.53, 22.488], [7.011, -9.322, 22.488], [5.926, -7.041, 22.488], [4.841, -10.567, 22.488], [10.266, -10.36, 22.488], [9.181, -8.078, 22.488], [8.096, -11.604, 22.488], [13.521, -11.397, 22.488], [12.436, -9.115, 22.488], [11.351, -12.641, 22.488], [15.691, -10.152, 22.488], [14.606, -13.678, 22.488], [3.213, -10.049, 24.269], [2.128, -7.767, 24.269], [1.043, -5.485, 24.269], [6.468, -11.086, 24.269], [5.383, -8.804, 24.269], [4.298, -6.522, 24.269], [9.723, -12.123, 24.269], [8.638, -9.841, 24.269], [7.553, -7.559, 24.269], [12.978, -13.16, 24.269], [11.893, -10.878, 24.269], [10.808, -8.597, 24.269], [15.148, -11.915, 24.269], [14.063, -9.634, 24.269]]}, "structure_relaxed_by_DFT": {"cell_angstrom": [[0.0, -5.808, 0.0], [15.19, -2.904, 0.0], [0.0, 0.0, 29.769]], "elements": ["Si", "Si", "Si", "Si", "N", "N", "N", "N", "N", "N", "N", "N", "N", "N", "N", "N", "Si", "Si", "Si", "Si", "Si", "Si", "Si", "Si", "N", "N", "N", "N", "N", "N", "N", "N", "Si", "Si", "Si", "Si", "Si", "Si", "Si", "Si", "N", "N", "N", "N", "N", "N", "N", "N", "N", "N", "N", "N", "Si", "Si", "Si", "Si", "Si", "Si", "Si", "Si", "N", "N", "N", "N", "N", "N", "N", "N", "N", "N", "N", "N", "Si", "Si", "Si", "Si", "Si", "Si", "Si", "Si", "N", "N", "N", "N", "N", "N", "N", "N", "Si", "Si", "Si", "Si", "Si", "Si", "Si", "Si", "N", "N", "N", "N", "N", "N", "N", "N", "N", "N", "N", "N", "Si", "Si", "Si", "Si", "Cu", "Cu", "Cu", "Cu", "Cu", "Cu", "Cu", "Cu", "Cu", "Cu", "Cu", "Cu", "Cu", "Cu", "Cu", "Cu", "Cu", "Cu", "Cu", "Cu", "Cu", "Cu", "Cu", "Cu", "Cu", "Cu", "Cu", "Cu", "Cu", "Cu", "Cu", "Cu", "Cu", "Cu", "Cu", "Cu", "Cu", "Cu", "Cu", "Cu", "Cu", "Cu", "Cu", "Cu", "Cu", "Cu", "Cu", "Cu", "Cu", "Cu", "Cu", "Cu", "Cu", "Cu", "Cu", "Cu"], "positions_angstrom": [[0.698, -5.082, 6.013], [0.698, -2.178, 6.013], [8.293, -5.082, 6.013], [8.293, -2.178, 6.013], [4.242, -3.631, 5.623], [4.242, -6.535, 5.623], [11.837, -3.631, 5.623], [11.837, -6.535, 5.623], [1.372, -3.63, 5.5], [1.372, -0.726, 5.5], [8.967, -3.63, 5.5], [8.967, -6.534, 5.5], [6.648, -5.082, 6.26], [6.648, -2.178, 6.26], [14.243, -5.082, 6.26], [14.243, -7.986, 6.26], [5.643, -3.63, 6.452], [5.643, -6.534, 6.452], [13.238, -3.63, 6.452], [13.238, -6.534, 6.452], [2.881, -3.63, 6.474], [2.881, -0.726, 6.474], [10.476, -3.63, 6.474], [10.476, -6.534, 6.474], [2.332, -5.082, 7.446], [2.332, -2.178, 7.446], [9.928, -5.082, 7.446], [9.928, -2.178, 7.446], [5.246, -3.63, 8.165], [5.246, -6.534, 8.165], [12.841, -3.63, 8.165], [12.841, -6.534, 8.165], [5.169, -5.082, 9.063], [5.169, -2.178, 9.063], [12.764, -5.082, 9.063], [12.764, -7.986, 9.063], [2.176, -5.082, 9.233], [2.176, -2.178, 9.233], [9.771, -5.082, 9.233], [9.771, -2.178, 9.233], [1.316, -3.63, 9.655], [1.316, -0.726, 9.655], [8.911, -3.63, 9.655], [8.911, -6.534, 9.655], [6.558, -5.082, 10.09], [6.558, -2.178, 10.09], [14.153, -5.082, 10.09], [14.153, -7.986, 10.09], [3.72, -5.082, 10.01], [3.72, -2.178, 10.01], [11.315, -5.082, 10.01], [11.315, -2.178, 10.01], [7.383, -3.63, 10.495], [7.383, -6.534, 10.495], [14.978, -3.63, 10.495], [14.978, -6.534, 10.495], [3.964, -5.094, 11.723], [3.964, -2.196, 11.728], [11.544, -5.08, 11.734], [11.545, -7.98, 11.735], [7.612, -3.641, 12.195], [7.609, -6.545, 12.197], [0.028, -0.723, 12.236], [0.006, -3.627, 12.197], [4.791, -3.648, 12.176], [4.78, -6.547, 12.19], [12.382, -3.626, 12.186], [12.38, -6.528, 12.196], [2.414, -5.092, 12.492], [2.414, -2.201, 12.506], [9.999, -5.084, 12.5], [9.999, -2.18, 12.498], [1.551, -3.651, 12.936], [1.598, -0.739, 12.946], [9.156, -3.632, 12.955], [9.155, -6.536, 12.955], [6.203, -3.658, 13.19], [6.203, -6.554, 13.196], [13.778, -3.616, 13.212], [13.79, -6.519, 13.213], [6.164, -5.104, 14.132], [6.136, -2.208, 14.111], [13.776, -5.061, 14.156], [13.756, -7.974, 14.149], [1.236, -3.676, 14.631], [1.567, -0.739, 14.746], [8.875, -3.63, 14.656], [8.87, -6.536, 14.655], [1.114, -5.052, 15.684], [1.135, -2.268, 15.637], [8.759, -5.083, 15.624], [8.721, -2.178, 15.622], [5.938, -5.126, 15.859], [5.893, -2.251, 15.825], [13.505, -5.033, 15.887], [13.484, -7.936, 15.876], [4.994, -3.704, 16.177], [4.956, -6.581, 16.098], [12.584, -3.582, 16.206], [12.585, -6.482, 16.211], [2.612, -5.117, 16.63], [2.665, -2.297, 16.471], [10.22, -5.037, 16.588], [10.164, -2.133, 16.623], [7.421, -5.163, 16.669], [7.361, -2.258, 16.627], [15.018, -5.001, 16.651], [14.97, -7.935, 16.669], [3.541, -3.684, 17.11], [3.274, -0.78, 16.084], [11.064, -3.57, 17.018], [11.063, -6.49, 17.038], [3.72, -8.271, 19.072], [2.646, -5.944, 18.87], [1.607, -9.491, 18.98], [7.112, -9.005, 18.4], [5.77, -6.954, 18.874], [4.846, -10.438, 18.979], [10.257, -10.451, 18.94], [9.32, -8.002, 18.79], [7.827, -11.424, 18.573], [13.44, -11.473, 18.913], [12.383, -9.145, 18.967], [11.4, -12.652, 19.2], [15.532, -10.288, 18.538], [14.699, -13.708, 18.639], [3.18, -10.025, 20.734], [1.998, -7.662, 20.616], [0.973, -5.457, 20.607], [6.477, -11.077, 20.639], [5.495, -8.77, 20.643], [4.256, -6.485, 20.666], [9.586, -12.052, 20.648], [8.514, -9.772, 20.515], [7.562, -7.509, 20.509], [13.095, -13.248, 20.675], [11.914, -10.862, 20.739], [10.734, -8.625, 20.716], [15.124, -11.907, 20.621], [14.125, -9.664, 20.578], [3.738, -8.27, 22.457], [2.653, -5.989, 22.457], [1.568, -9.515, 22.457], [6.993, -9.308, 22.457], [5.908, -7.026, 22.457], [4.823, -10.552, 22.457], [10.248, -10.345, 22.457], [9.163, -8.063, 22.457], [8.078, -11.589, 22.457], [13.503, -11.382, 22.457], [12.418, -9.1, 22.457], [11.333, -12.626, 22.457], [15.673, -10.137, 22.457], [14.588, -13.664, 22.457], [3.196, -10.034, 24.237], [2.11, -7.752, 24.237], [1.026, -5.47, 24.237], [6.451, -11.071, 24.237], [5.366, -8.789, 24.237], [4.28, -6.507, 24.237], [9.706, -12.108, 24.237], [8.621, -9.826, 24.237], [7.536, -7.544, 24.237], [12.961, -13.145, 24.237], [11.876, -10.863, 24.237], [10.791, -8.582, 24.237], [15.131, -11.9, 24.237], [14.046, -9.619, 24.237]]}, "notes_on_the_results": {"warnings": ["The ceramic's top, from which the height is taken, is at its highest Si, and 0.42 Å above the bare face's. Of the atoms in its outer 1 Å, 3 of 12 Si have risen by 0.48 to 0.93 Å, 1 of 12 N has risen by 0.19 Å and 2 of 12 N have sunk by 0.10 to 0.22 Å. The rest have kept their heights within 0.1 Å."]}, "run_times": ["search of a film's placings with PET-MAD (168 atoms): 212 s on 16 vCPUs (AMD EPYC).", "r²SCAN+rVV10 relaxation of a slab, 5 runs (56 to 168 atoms): 47 to 1,184 s each on 16 vCPUs (AMD EPYC, Intel Xeon).", "r²SCAN+rVV10 levels of a slab (168 atoms): 238 s on 16 vCPUs (Intel Xeon)."]}